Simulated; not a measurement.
{"formula": "Ba3In2O6", "space_group": "I4/mmm", "property": "point defect", "of": {"defect": "La on Ba's site", "site": ["Ba", "2a", 0, 0, 0]}, "method": {"name": "r²SCAN supercell at one k-point, searched from several starting structures in PBEsol, relaxed in VASP, given its energies by single points in our DFT code, corrected for its size, and set against HSE06's band edges", "program": "VASP 6.6.1 for the supercells' structures, with our DFT code for their energies, our DFT code for the band edges and the permittivity, and pydefect 0.10.1 for the correction", "known_error": "Twenty donors' levels were 0.15 eV from measured ones on average, but the seven deeper than 0.1 eV were 0.4 off and the worst 1.4; formation energies were 0.5 eV off for Schottky and Frenkel pairs, nearly all in halides, and a like calculation of neutral oxygen vacancies was 0.8 eV off. All those tests but the oxygen vacancies' had VASP's energies for the supercells, and not our DFT code's. The cells weren't relaxed again in our DFT code, which would usually change the energies only slightly."}, "notes": ["Charges from +1 to −1 were calculated, in a supercell of 99 atoms whose images lie 12.6 Å apart. There, at one mean-value k-point, away from Γ, VASP relaxed nine defect structures with PBEsol, and then, with r²SCAN, the best at each charge that the defect held. A relaxation stops, often at its first step in the second functional, once it is predicted to gain under 4 meV more in the first or 8 meV in the second, and that gain is counted. One that runs out of steps may have up to 50 meV left. The size correction (after Kumagai and Oba) uses a static permittivity of 17 to 25 by axis. Of two sites it is on the one that is lowest at a charge of +1, by 0.73 eV in PBEsol. Its other charges were started only there, and on another site its levels may differ.", "O₂ is taken as no richer than at 1000 K and 1 bar, and all else is at 0 K.", "Only the nearest neighbours are listed, so longer bonds may be left out.", "The remaining notes are on the crystal's structure and ground state.", "The gap of an oxide of Zn, Cd, In or tetravalent Sn in r²SCAN is often half the real one."], "caution": "Some of these results are doubtful; see the notes after them.", "values": {"host_band_gap_eV": 2.1, "stable_charges": [1, 0], "further_charges_may_be_stable": true, "transition_levels": [{"charges": "+1/0", "above_valence_band_eV": 2.09, "below_conduction_band_eV": 0.01, "kind": "shallow donor"}], "formation_energy_with_fermi_level_at_valence_band_top_eV": {"+1": -2.29, "0": -0.21}, "formation_energy_with_fermi_level_in_mid_gap_eV": -1.25, "growth_for_these_energies": {"favours_the_defect": "most", "chemical_potentials_from_elements_at_0_K_eV": {"La": -4.55, "Ba": -2.51}, "in_equilibrium_with": ["solid BaIn₇ (structure by analogy)", "solid BaLaInO₄ (structure by analogy)", "solid BaLa₂In₂O₇ from the Materials Project"]}}, "structure": {"cell": {"a": 4.203, "c": 21.653}, "sites": [["Ba", "2a", 0, 0, 0], ["Ba", "4e", 0, 0, 0.1831], ["In", "4e", 0, 0, 0.3977], ["O", "4e", 0, 0, 0.3016], ["O", "8g", 0, 0.5, 0.084]], "relaxed_in": "r²SCAN", "starting_structure": "a measured one from the Crystallography Open Database"}, "ground_state": {"method": "r²SCAN", "program": "our DFT code", "energy_above_hull_meV_per_atom": 0, "magnetic_order": "none"}, "notes_on_the_results": {"notes": ["Its formation energy is below zero at every Fermi level, so either the crystal takes up this defect in bulk, or a competing phase that would limit it isn't listed.", "Aligned by the mean electrostatic potential, HSE06's valence-band top lies 0.57 eV below r²SCAN's, and its conduction-band bottom 0.19 eV above r²SCAN's, whose gap is 1.33 eV with the supercell's settings. Unless it is said below, a deep level stays put while those edges move, so its depth changes by that edge's shift.", "The formation energies and levels are from single points in our DFT code with r²SCAN, at the same k-point, on the structures that VASP relaxed: the perfect cell's and the defect's at a charge of +1. The elements' energies are our DFT code's too, as the chemical potentials are. The structures, the spins, the orbitals that decide which states count and the band masses are VASP's. So are r²SCAN's own gap and band edges above.", "The level (+1/0) is shallow: no deeper state of its electron was found by a search that began in PBEsol, and a hydrogen-like model with a calculated band mass of 0.37 free-electron masses binds it by roughly 0.01 eV.", "At a charge of +1, it has 8 O at 2.57 Å, where Ba had 8 O at 2.78 Å.", "Where La has a partly filled d or f shell, its levels are less sure, since r²SCAN misplaces such a shell. At a charge of −1 the extra electrons spread widely from each of the search's usual starting structures that settled in PBEsol, whose conduction band lies too low. So four distorted starting structures were relaxed again at a k-point where that band lies 0.74 eV higher. None gave a settled structure with those electrons localised in the gap. A DX centre isn't ruled out."]}, "run_times": {"this_property": ["Our DFT code, r²SCAN single point, 3 runs: from 6 s (11 atoms, 64 k-points) to 47 s (99 atoms, 1 k-point, charged cell) on 4 vCPUs, summing to 84 s.", "Our DFT code, HSE06 single point with band energies (11 atoms, 147 k-points, bands at 2 k-points): 84 s on 16 vCPUs (AMD EPYC).", "Our DFT code, r²SCAN single point with band energies (11 atoms, 147 k-points, bands at 4 k-points): 22 s on 4 vCPUs (Intel Xeon).", "Our DFT code, r²SCAN DFPT Γ-point phonons, permittivity and Born charges with their ground state (11 atoms, 100 k-points, further k-points of its own for the field's response): 35 s on 16 vCPUs (AMD EPYC).", "pydefect, finite-size charge corrections, 8 runs: 2 to 3 s each on 4 vCPUs, summing to 19 s.", "Its runs, timed or not, include those on the perfect crystal, and any on an element, but not those behind its hull of competing phases."]}}